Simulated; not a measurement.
{"material": "amorphous SiO₂/largely crystalline HfO₂ with an oxide layer of 75% Ge and 25% Pr", "family": "dipole layers between amorphous silica and largely crystalline hafnia", "design": {"dopant": "Ge", "codopant": "Pr", "share": 25}, "added_cations_1e14_per_cm2": {"Ge": 5.44, "Pr": 1.81}, "method": "Learned potentials made this structure. NEP89 quenched the two films, and PET-MAD relaxed them, and then, with every mass set to 25 u, melted the middle of the stack at 5000 K, held it at 3200 K for 4.5 ps, cooled it to 1400 K in 9 ps and then to 100 K, and relaxed it. r²SCAN in our DFT code at 500 eV (PAW, Γ point, dipole correction) then relaxed it for up to 12 steps, towards 0.12 eV/Å. Atoms tagged 0 stayed where the potentials put them, and those tagged 2 moved as one body. The undoped stacks' and crystalline oxides' values were calculated beforehand in our DFT code, with the same PAW files. A threshold shift is the vacuum step of a blank, which is the same stack with a layer of HfO₂, less this stack's. The learned potential is poor for open 4f shells, so it melted La in place of Pr, and only the DFT relaxation tells the two apart. There Pr is trivalent, with its 4f electrons held in the core, so their levels are left out of the gap.", "check_against_measurements": "This method missed its check: for six elements, differences between mean shifts were 0.32 V off, where 0.25 was allowed and predicting no change gives 0.44. That supports a large change's direction, and not its size. The other quantities are unchecked. No measured shift was compared for Ge. No measured shift was compared for Pr.", "limits": "There is no silicon channel, gate metal or fixed charge, and the layer was put at the interface by hand. The potentials have no explicit long-range electrostatics. PET-MAD's energies favour large dipoles more than r²SCAN's do, so it probably exaggerates differences between layers. The slab's free faces can set its gap. The melt's height is fixed by an assumed volume for each oxide, which the added thickness mostly repeats.", "note": "This is one small glass. Its step scatters from glass to glass by 0.6 to 1.2 V, depending on the layer, so only the mean of many is a prediction. A state's shares are as our DFT code divides it among the atoms, and another division would give other shares.", "caution": "Some of these results are doubtful; see the notes after them.", "zero_of_the_shifts": "The blank only adds HfO₂ to HfO₂, which should shift nothing, yet its vacuum step lies 0.26 ± 0.05 V from that of the stack with no layer, for an unknown cause. So the zero of these shifts is unsure by about that much, and those from the blank were mostly more negative than the measured ones. This layer's mean shift is negative from the blank and positive from the stack with no layer, so the calculation doesn't show which way it moves a threshold.", "threshold_shift_of_all_cells_V": {"mean": -0.194, "standard_error": 0.071, "cells": 126, "mean_from_the_stack_with_no_layer": 0.079}, "r2SCAN": {"vacuum_step_hafnia_less_silica_eV": -1.202, "slab_gap_eV": 4.278, "highest_filled_state_shares": {"O": 0.94, "Si": 0.0, "Hf": 0.06, "Ge": 0.0, "Pr": 0.0}, "lowest_empty_state_shares": {"O": 0.59, "Si": 0.05, "Hf": 0.1, "Ge": 0.22, "Pr": 0.03}, "threshold_shift_V": -0.416, "largest_force_left_eV_per_angstrom": 0.837, "dopants": {"Ge": {"effective_coordination_number": 3.95, "oxygen_bond_angstrom": 1.755, "share_of_its_oxygens_on_Si": 0.43, "share_of_its_oxygens_on_Hf": 0.48}, "Pr": {"effective_coordination_number": 5.09, "oxygen_bond_angstrom": 2.38, "share_of_its_oxygens_on_Si": 0.56, "share_of_its_oxygens_on_Hf": 0.44}}, "Si_O_Si_bridges": 40, "oxygens_on_one_Si": 16, "O_O_bonds": 0}, "structure_from_the_learned_potentials": {"cell_angstrom": [10.5, 10.5, 30.0], "elements": "O O O O O O Si Si O Si Si O Si Si O O O Si O O O O O Si O Si O O O O O O Si O O Si Si Si O Si O O O O Si O O O Si O O Si Si Si O Si O O O Si O Si O O O Si O O O Si O O O Hf O Hf O O Hf O O O O O Hf Hf O O O O O O Hf O Hf O O O O Hf O O O O O O Hf Hf Hf Hf O O Hf O O O Hf Hf O O O Hf O O O Hf Hf Hf O Hf O O O Hf Hf O O Hf O O O O O Hf Ge O O O O O Ge Ge Pr O Ge O O O O O O Ge Ge O Pr O O", "tags": "01001011010111000000111110000110010111011001010100001110001000111111111121122112221212221211211211112221111212112222212221212222212112111211211111111111111111111111111", "positions_angstrom": [[6.141, 8.973, 7.734], [6.347, 5.636, 15.238], [9.391, 1.949, 9.494], [10.166, 5.298, 6.688], [0.913, 7.731, 10.275], [6.963, 2.756, 8.846], [8.352, 3.192, 9.578], [7.048, 0.335, 18.023], [1.742, 6.793, 5.916], [4.252, 8.602, 10.897], [8.683, 5.002, 7.294], [8.953, 0.254, 11.597], [6.302, 4.258, 14.384], [3.672, 8.404, 15.602], [5.403, 3.307, 6.888], [3.148, 7.397, 8.092], [1.824, 9.548, 8.417], [3.17, 6.574, 6.688], [3.683, 3.306, 8.866], [4.172, 9.455, 9.483], [5.389, 9.253, 11.846], [7.34, 3.154, 14.936], [9.09, 5.826, 12.225], [3.431, 3.649, 10.484], [4.611, 7.035, 10.677], [0.199, 6.823, 6.438], [8.494, 9.266, 7.01], [4.538, 7.1, 5.959], [6.724, 8.22, 5.438], [2.815, 2.36, 11.288], [1.205, 3.754, 12.89], [7.877, 6.436, 7.072], [0.592, 8.653, 9.004], [0.654, 1.169, 12.584], [10.077, 9.801, 9.487], [9.033, 0.406, 9.975], [1.354, 7.998, 11.799], [5.572, 9.698, 13.389], [7.638, 0.006, 9.248], [7.855, 4.994, 11.704], [3.915, 6.803, 15.819], [3.407, 5.007, 6.939], [8.854, 4.558, 8.867], [2.454, 4.89, 10.972], [5.357, 8.448, 6.377], [6.843, 4.812, 12.973], [4.016, 9.436, 6.719], [9.417, 10.316, 14.249], [8.147, 7.855, 6.228], [7.968, 3.675, 6.608], [6.979, 1.038, 6.9], [7.304, 10.127, 7.721], [1.847, 2.266, 12.64], [5.416, 5.676, 10.339], [0.337, 3.769, 17.541], [4.506, 4.257, 7.855], [0.11, 7.644, 7.84], [5.345, 5.358, 8.768], [4.494, 8.895, 14.303], [3.329, 9.028, 8.167], [9.567, 7.525, 5.46], [6.842, 2.643, 7.236], [8.137, 3.511, 11.133], [7.066, 9.261, 13.873], [2.842, 8.656, 11.721], [10.074, 10.466, 12.75], [4.854, 4.287, 11.017], [8.312, 10.054, 18.804], [6.965, 5.899, 10.691], [2.026, 5.137, 12.548], [10.108, 10.004, 16.732], [2.769, 1.812, 13.878], [10.392, 3.635, 24.56], [3.407, 0.366, 17.495], [10.333, 7.966, 20.172], [10.39, 10.326, 23.034], [5.14, 9.207, 22.747], [7.005, 5.32, 20.874], [5.041, 6.755, 20.45], [5.14, 6.485, 22.548], [5.141, 3.956, 22.738], [6.888, 3.636, 24.557], [8.954, 3.193, 20.081], [8.64, 9.211, 22.742], [5.243, 1.238, 20.386], [6.89, 5.074, 23.028], [10.393, 6.442, 24.5], [10.388, 1.192, 24.511], [5.502, 0.12, 18.561], [1.639, 9.206, 22.743], [10.443, 5.477, 20.985], [3.355, 5.325, 20.846], [1.639, 7.733, 24.131], [3.482, 0.285, 20.979], [3.398, 4.102, 18.898], [8.641, 3.96, 22.745], [0.617, 7.858, 17.67], [1.783, 1.331, 16.619], [3.345, 1.774, 18.913], [6.974, 3.778, 19.546], [5.148, 1.234, 22.55], [8.64, 6.488, 22.545], [3.387, 8.882, 24.562], [6.846, 10.479, 20.943], [3.415, 7.856, 20.278], [4.449, 1.238, 16.088], [0.082, 4.096, 19.529], [1.64, 2.486, 24.136], [8.636, 6.753, 20.358], [5.14, 7.735, 24.134], [9.124, 5.132, 15.837], [9.254, 5.758, 18.73], [10.392, 5.072, 23.028], [3.391, 6.439, 24.503], [1.645, 6.483, 22.545], [10.388, 8.883, 24.558], [3.39, 10.32, 23.033], [10.38, 9.573, 18.824], [6.889, 6.442, 24.502], [6.89, 8.884, 24.56], [8.641, 1.24, 22.55], [1.778, 1.11, 20.285], [1.642, 3.953, 22.741], [9.305, 2.162, 16.243], [3.391, 3.633, 24.559], [3.391, 5.072, 23.029], [8.639, 7.738, 24.13], [5.142, 2.488, 24.132], [3.393, 1.191, 24.503], [8.458, 1.179, 20.42], [1.636, 1.233, 22.553], [7.272, 4.234, 17.575], [6.863, 7.5, 19.642], [6.89, 10.326, 23.035], [0.14, 5.899, 16.97], [10.366, 0.141, 20.837], [4.918, 5.665, 18.794], [8.641, 2.488, 24.137], [1.734, 3.153, 20.093], [10.463, 1.374, 18.79], [6.895, 1.193, 24.51], [7.358, 1.803, 18.645], [5.042, 3.237, 19.689], [1.741, 6.82, 20.448], [8.075, 9.771, 15.317], [4.236, 8.984, 16.987], [3.617, 4.239, 16.869], [3.22, 5.234, 13.674], [4.884, 3.493, 14.351], [6.86, 2.414, 21.033], [8.313, 3.619, 16.296], [4.39, 1.819, 14.488], [8.427, 6.764, 14.132], [5.395, 0.801, 13.486], [0.572, 8.708, 16.074], [1.502, 5.444, 15.72], [0.32, 9.028, 12.52], [1.636, 5.588, 18.834], [7.182, 0.301, 16.401], [10.334, 7.377, 15.273], [1.304, 6.59, 12.594], [0.291, 1.978, 17.141], [3.174, 5.21, 15.461], [2.16, 9.015, 15.42], [6.199, 6.83, 17.187], [1.833, 10.073, 18.856], [7.878, 8.199, 16.106]]}, "structure_after_r2SCAN": {"cell_angstrom": [10.5, 10.5, 30.0], "elements": "O O O O O O Si Si O Si Si O Si Si O O O Si O O O O O Si O Si O O O O O O Si O O Si Si Si O Si O O O O Si O O O Si O O Si Si Si O Si O O O Si O Si O O O Si O O O Si O O O Hf O Hf O O Hf O O O O O Hf Hf O O O O O O Hf O Hf O O O O Hf O O O O O O Hf Hf Hf Hf O O Hf O O O Hf Hf O O O Hf O O O Hf Hf Hf O Hf O O O Hf Hf O O Hf O O O O O Hf Ge O O O O O Ge Ge Pr O Ge O O O O O O Ge Ge O Pr O O", "tags": "01001011010111000000111110000110010111011001010100001110001000111111111121122112221212221211211211112221111212112222212221212222212112111211211111111111111111111111111", "positions_angstrom": [[6.141, 8.973, 7.734], [6.87, 5.717, 15.392], [9.391, 1.949, 9.494], [10.166, 5.298, 6.688], [1.001, 7.753, 10.268], [6.963, 2.756, 8.846], [8.352, 3.199, 9.592], [7.658, 0.443, 18.03], [1.742, 6.793, 5.916], [4.338, 8.644, 10.886], [8.683, 5.002, 7.294], [9.098, 0.344, 11.602], [6.697, 4.388, 14.488], [3.947, 8.582, 15.311], [5.403, 3.307, 6.888], [3.148, 7.397, 8.092], [1.824, 9.548, 8.417], [3.17, 6.574, 6.688], [3.683, 3.306, 8.866], [4.172, 9.455, 9.483], [5.506, 9.428, 11.676], [7.783, 3.26, 14.892], [9.239, 5.973, 12.062], [3.493, 3.69, 10.481], [4.704, 7.078, 10.695], [0.199, 6.823, 6.438], [8.494, 9.266, 7.01], [4.538, 7.1, 5.959], [6.724, 8.22, 5.438], [2.903, 2.434, 11.338], [1.221, 3.87, 12.843], [7.877, 6.436, 7.072], [0.592, 8.653, 9.004], [0.868, 1.213, 12.617], [10.077, 9.801, 9.487], [9.047, 0.412, 9.974], [1.463, 8.046, 11.783], [5.667, 10.141, 13.111], [7.638, 0.006, 9.248], [7.977, 5.109, 11.671], [4.429, 7.001, 15.342], [3.407, 5.007, 6.939], [8.854, 4.558, 8.867], [2.521, 4.954, 10.918], [5.357, 8.448, 6.377], [7.084, 4.989, 13.043], [4.016, 9.436, 6.719], [9.689, 10.399, 14.245], [8.147, 7.855, 6.228], [7.968, 3.675, 6.608], [6.979, 1.038, 6.9], [7.304, 10.127, 7.721], [1.951, 2.409, 12.688], [5.469, 5.701, 10.334], [0.906, 3.976, 17.47], [4.506, 4.257, 7.855], [0.11, 7.644, 7.84], [5.345, 5.358, 8.768], [4.745, 9.302, 14.133], [3.329, 9.028, 8.167], [9.567, 7.525, 5.46], [6.842, 2.643, 7.236], [8.174, 3.586, 11.141], [7.207, 10.026, 13.588], [2.954, 8.686, 11.748], [10.253, 10.546, 12.717], [4.92, 4.312, 11.018], [8.988, 10.245, 18.753], [7.015, 5.93, 10.662], [2.121, 5.202, 12.5], [10.888, 10.347, 16.778], [2.878, 2.21, 14.004], [11.11, 3.911, 24.514], [4.048, 0.57, 17.474], [11.023, 8.192, 20.157], [11.108, 10.602, 22.988], [5.858, 9.483, 22.701], [7.695, 5.585, 20.833], [5.763, 7.0, 20.409], [5.858, 6.761, 22.502], [5.859, 4.232, 22.692], [7.606, 3.912, 24.511], [9.618, 3.41, 20.003], [9.358, 9.487, 22.695], [5.974, 1.494, 20.318], [7.608, 5.35, 22.982], [11.11, 6.718, 24.453], [11.106, 1.468, 24.465], [6.103, 0.114, 18.471], [2.357, 9.482, 22.696], [11.144, 5.69, 20.933], [4.045, 5.567, 20.798], [2.357, 8.009, 24.085], [4.204, 0.544, 20.937], [4.07, 4.367, 18.874], [9.359, 4.236, 22.699], [1.194, 8.079, 17.648], [2.474, 1.614, 16.661], [4.115, 2.001, 18.859], [7.652, 4.028, 19.508], [5.866, 1.51, 22.504], [9.358, 6.764, 22.499], [4.105, 9.158, 24.515], [7.548, 10.721, 20.909], [4.113, 8.069, 20.192], [4.973, 1.26, 15.857], [0.76, 4.307, 19.47], [2.358, 2.762, 24.09], [9.295, 7.018, 20.317], [5.857, 8.011, 24.088], [9.71, 5.18, 15.692], [9.878, 5.962, 18.717], [11.11, 5.348, 22.982], [4.109, 6.715, 24.457], [2.362, 6.759, 22.499], [11.106, 9.159, 24.512], [4.108, 10.596, 22.987], [11.075, 9.818, 18.819], [7.607, 6.718, 24.456], [7.608, 9.16, 24.514], [9.359, 1.516, 22.504], [2.506, 1.355, 20.259], [2.36, 4.229, 22.695], [9.975, 2.296, 16.076], [4.109, 3.909, 24.512], [4.109, 5.348, 22.982], [9.357, 8.014, 24.084], [5.86, 2.764, 24.086], [4.111, 1.467, 24.456], [9.15, 1.432, 20.394], [2.354, 1.509, 22.507], [8.006, 4.208, 17.553], [7.519, 7.777, 19.626], [7.608, 10.602, 22.989], [0.592, 6.097, 16.949], [11.09, 0.393, 20.802], [5.595, 5.906, 18.738], [9.358, 2.764, 24.091], [2.435, 3.377, 20.014], [11.084, 1.614, 18.757], [7.612, 1.469, 24.464], [7.787, 1.901, 18.75], [5.712, 3.523, 19.711], [2.423, 7.046, 20.393], [8.175, 10.032, 15.066], [4.47, 9.065, 16.771], [4.118, 4.6, 16.816], [3.388, 5.188, 13.538], [5.213, 3.74, 14.52], [7.565, 2.681, 21.028], [8.903, 3.679, 16.177], [4.563, 2.084, 14.405], [8.845, 6.724, 14.165], [5.269, 1.217, 13.045], [0.983, 8.906, 16.058], [2.013, 5.888, 15.697], [0.421, 9.08, 12.468], [2.288, 5.796, 18.803], [7.789, 0.535, 16.412], [10.472, 7.616, 15.504], [1.416, 6.658, 12.621], [0.9, 2.147, 17.081], [3.597, 5.377, 15.306], [2.4, 8.955, 15.046], [6.263, 7.27, 16.982], [2.534, 10.326, 18.842], [7.852, 8.416, 15.646]]}, "notes_on_the_results": {"known_limit": "Where our DFT code holds a lanthanide's 4f shell in the core, it uses pslibrary's PAW files with an added f projector. That projector was set by agreement with VASP, so a repeat in VASP isn't wholly independent. "}, "run_times": ["melt and quench of 2 cells with the learned potential PET-MAD, 64 runs (167 atoms): 2,354 to 7,652 s each on 4 vCPUs (AMD EPYC, Intel Xeon).", "r²SCAN relaxation in our DFT code, 128 runs (167 atoms): 115 to 1,089 s each on 16 vCPUs (AMD EPYC, Intel Xeon).", "HSE06 single point in our DFT code, 4 runs (167 atoms): 449 to 905 s each on 16 vCPUs (AMD EPYC, Intel Xeon)."]}